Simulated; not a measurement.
{"material": "amorphous SiO₂/largely crystalline HfO₂ with an oxide layer of 75% Zr and 25% Pb", "family": "dipole layers between amorphous silica and largely crystalline hafnia", "design": {"dopant": "Zr", "codopant": "Pb", "share": 25}, "added_cations_1e14_per_cm2": {"Pb": 1.81, "Zr": 5.44}, "method": "Learned potentials made this structure. NEP89 quenched the two films, and PET-MAD relaxed them, and then, with every mass set to 25 u, melted the middle of the stack at 5000 K, held it at 3200 K for 4.5 ps, cooled it to 1400 K in 9 ps and then to 100 K, and relaxed it. r²SCAN at 500 eV (PAW, Γ point, dipole correction) then relaxed it for up to 12 steps, towards 0.12 eV/Å. Atoms tagged 0 stayed where the potentials put them, and those tagged 2 moved as one body. The undoped stacks' and crystalline oxides' values were calculated beforehand in the DFT code, with the same PAW files. A threshold shift is the vacuum step of a blank, which is the same stack with a layer of HfO₂, less this stack's.", "check_against_measurements": "This method missed its check: for six elements, differences between mean shifts were 0.32 V off, where 0.25 was allowed and predicting no change gives 0.44. That supports a large change's direction, and not its size. The other quantities are unchecked. No measured shift was compared for Pb. No measured shift was compared for Zr.", "limits": "There is no silicon channel, gate metal or fixed charge, and the layer was put at the interface by hand. The potentials have no explicit long-range electrostatics. PET-MAD's energies favour large dipoles more than r²SCAN's do, so it probably exaggerates differences between layers. The slab's free faces can set its gap. The melt's height is fixed by an assumed volume for each oxide, which the added thickness mostly repeats.", "note": "This is one small glass. Its step scatters from glass to glass by 0.6 to 1.2 V, depending on the layer, so only the mean of many is a prediction. A state's shares are as the DFT code divides it among the atoms, and another division would give other shares.", "zero_of_the_shifts": "The blank only adds HfO₂ to HfO₂, which should shift nothing, yet its vacuum step lies 0.26 ± 0.05 V from that of the stack with no layer, for an unknown cause. So the zero of these shifts is unsure by about that much, and those from the blank were mostly more negative than the measured ones. This layer's mean shift is negative from the blank and positive from the stack with no layer, so the calculation doesn't show which way it moves a threshold.", "threshold_shift_of_all_cells_V": {"mean": -0.246, "standard_error": 0.059, "cells": 128, "mean_from_the_stack_with_no_layer": 0.019}, "r2SCAN": {"vacuum_step_hafnia_less_silica_eV": -0.808, "slab_gap_eV": 3.642, "highest_filled_state_shares": {"Si": 0.0, "O": 0.95, "Hf": 0.05, "Zr": 0.0, "Pb": 0.0}, "lowest_empty_state_shares": {"Si": 0.01, "O": 0.38, "Hf": 0.04, "Zr": 0.21, "Pb": 0.36}, "threshold_shift_V": -1.167, "largest_force_left_eV_per_angstrom": 0.113, "dopants": {"Pb": {"effective_coordination_number": 3.31, "oxygen_bond_angstrom": 2.397, "share_of_its_oxygens_on_Si": 0.0, "share_of_its_oxygens_on_Hf": 0.5}, "Zr": {"effective_coordination_number": 4.85, "oxygen_bond_angstrom": 2.06, "share_of_its_oxygens_on_Si": 0.17, "share_of_its_oxygens_on_Hf": 0.62}}, "Si_O_Si_bridges": 46, "oxygens_on_one_Si": 4, "O_O_bonds": 0}, "structure_from_the_learned_potentials": {"cell_angstrom": [10.5, 10.5, 30.0], "elements": "Si Si O O O Si O Si Si O O Si O O Si O O O O O O Si O O Si Si Si Si O O O Si O O O O Si O Si O O O O O Si O O O Si O O Si O Si O O Si O O O Si O Si O O O O O Si O Si O O O O Hf O Hf O Hf O O Hf O Hf Hf O O Hf O O O Hf O Hf O Hf O O O Hf O Hf O Hf Hf O Hf O O O O O O O O O O O O Hf O O O O Hf Hf O O Hf O O O Hf Hf Hf O Hf O O Hf O O O Zr O O O O O Zr O Pb Zr Pb O Zr O O Zr Zr O O O O O", "tags": "0110110001000111101101101011110110011101111111001001001110100000110001002121111122221222211212122111112211122121112121212212121212222122211122111111111111111111111111", "positions_angstrom": [[5.265, 9.789, 6.554], [7.592, 5.75, 9.604], [1.364, 5.937, 13.906], [4.364, 3.748, 6.959], [8.746, 5.371, 10.694], [1.526, 4.529, 13.098], [2.082, 4.79, 7.61], [4.171, 7.804, 8.568], [0.012, 1.104, 7.281], [3.507, 9.782, 12.31], [4.382, 6.175, 8.287], [0.307, 8.926, 6.29], [2.952, 1.602, 7.764], [8.937, 1.435, 12.829], [9.499, 8.318, 11.752], [7.773, 3.736, 12.446], [6.501, 5.878, 13.135], [5.263, 8.869, 7.932], [9.634, 2.824, 10.84], [9.794, 9.671, 12.562], [6.665, 4.502, 9.08], [3.959, 8.333, 11.714], [1.809, 2.939, 9.492], [0.81, 10.486, 6.393], [10.24, 0.541, 13.291], [8.231, 9.89, 6.527], [1.551, 7.378, 13.157], [6.68, 7.081, 12.067], [3.07, 4.39, 12.626], [1.266, 0.83, 12.688], [0.596, 0.721, 8.78], [6.806, 4.334, 13.567], [1.115, 3.327, 14.083], [3.448, 6.298, 5.919], [4.139, 8.991, 5.628], [8.09, 7.799, 12.399], [2.725, 0.662, 11.98], [7.166, 2.131, 10.645], [2.056, 1.378, 9.098], [2.895, 7.254, 12.241], [9.326, 8.334, 10.13], [10.307, 0.7, 14.92], [6.6, 6.69, 10.495], [5.395, 3.516, 13.63], [10.03, 4.373, 10.646], [3.67, 1.869, 12.52], [1.498, 8.148, 5.499], [10.365, 4.466, 9.086], [8.357, 2.436, 11.724], [6.758, 9.815, 5.868], [2.825, 8.132, 7.709], [6.123, 3.211, 9.974], [8.307, 6.558, 8.379], [2.994, 7.885, 6.102], [4.019, 8.193, 10.113], [2.694, 0.634, 10.357], [4.289, 3.376, 12.445], [8.932, 0.849, 6.918], [0.285, 7.432, 12.135], [9.318, 9.075, 5.601], [3.603, 5.219, 7.179], [0.397, 2.699, 7.171], [4.455, 2.186, 7.566], [5.073, 0.924, 6.729], [5.076, 3.748, 11.083], [0.641, 4.695, 11.746], [5.297, 2.321, 8.965], [10.45, 8.149, 7.708], [1.056, 3.74, 8.28], [5.443, 8.098, 12.348], [9.045, 8.014, 8.538], [8.076, 9.159, 7.96], [2.048, 5.619, 24.441], [3.452, 6.99, 15.76], [9.044, 5.619, 24.438], [5.539, 8.3, 19.037], [3.352, 3.963, 15.74], [3.789, 5.73, 20.282], [2.022, 0.893, 19.196], [7.361, 0.206, 20.263], [9.037, 2.81, 24.497], [2.043, 0.369, 24.447], [0.295, 1.661, 24.075], [0.299, 0.407, 22.492], [9.052, 2.994, 19.215], [9.051, 9.498, 22.978], [9.049, 0.37, 24.449], [0.294, 3.134, 22.689], [3.796, 6.909, 24.074], [5.251, 9.223, 16.657], [7.319, 4.366, 18.886], [5.546, 8.059, 24.501], [7.294, 5.829, 20.334], [5.542, 0.369, 24.434], [1.885, 8.375, 18.973], [7.304, 0.402, 22.491], [2.047, 4.247, 22.97], [0.214, 2.288, 20.217], [2.049, 4.404, 20.796], [5.353, 0.895, 18.753], [5.53, 3.008, 19.222], [5.571, 9.767, 20.8], [9.041, 4.244, 22.972], [7.282, 5.655, 22.491], [0.301, 5.747, 20.301], [3.712, 0.321, 20.287], [1.479, 2.619, 17.236], [5.539, 4.249, 22.974], [2.048, 2.811, 24.498], [9.074, 6.916, 20.222], [2.046, 8.061, 24.5], [3.615, 0.769, 15.686], [1.988, 9.643, 20.87], [3.816, 2.325, 20.145], [7.3, 8.38, 22.689], [0.065, 9.206, 19.02], [5.541, 5.617, 24.452], [7.329, 9.318, 18.853], [3.784, 0.4, 22.486], [0.237, 4.339, 18.817], [5.547, 9.49, 22.97], [5.539, 2.809, 24.498], [4.023, 6.814, 18.472], [3.797, 8.376, 22.681], [3.744, 9.263, 19.012], [3.791, 1.66, 24.067], [1.961, 2.933, 19.225], [3.793, 3.123, 22.673], [5.516, 4.456, 20.77], [7.295, 6.908, 24.076], [0.299, 8.38, 22.679], [0.3, 5.656, 22.487], [7.289, 3.129, 22.679], [0.272, 0.281, 20.283], [0.299, 6.913, 24.069], [2.048, 9.497, 22.972], [3.8, 5.652, 22.49], [4.127, 5.487, 16.812], [5.964, 5.849, 16.32], [5.51, 6.995, 20.581], [7.292, 1.663, 24.07], [9.051, 8.059, 24.501], [3.696, 4.336, 18.645], [9.027, 4.448, 20.839], [9.044, 0.716, 16.61], [7.079, 6.94, 18.555], [0.493, 6.854, 18.397], [1.747, 8.592, 14.186], [7.216, 0.777, 15.961], [7.261, 2.184, 20.054], [7.508, 4.607, 16.806], [7.632, 4.167, 14.904], [6.967, 8.085, 15.592], [5.4, 0.896, 16.735], [0.449, 5.313, 16.681], [8.857, 9.167, 16.681], [9.015, 7.872, 18.299], [9.031, 9.914, 20.955], [2.078, 6.894, 20.407], [2.267, 2.407, 15.502], [3.118, 8.924, 15.667], [8.86, 6.177, 16.856], [9.142, 0.917, 18.735], [8.869, 2.978, 17.162], [5.748, 2.992, 17.197], [1.891, 8.98, 17.049]]}, "structure_after_r2SCAN": {"cell_angstrom": [10.5, 10.5, 30.0], "elements": "Si Si O O O Si O Si Si O O Si O O Si O O O O O O Si O O Si Si Si Si O O O Si O O O O Si O Si O O O O O Si O O O Si O O Si O Si O O Si O O O Si O Si O O O O O Si O Si O O O O Hf O Hf O Hf O O Hf O Hf Hf O O Hf O O O Hf O Hf O Hf O O O Hf O Hf O Hf Hf O Hf O O O O O O O O O O O O Hf O O O O Hf Hf O O Hf O O O Hf Hf Hf O Hf O O Hf O O O Zr O O O O O Zr O Pb Zr Pb O Zr O O Zr Zr O O O O O", "tags": "0110110001000111101101101011110110011101111111001001001110100000110001002121111122221222211212122111112211122121112121212212121212222122211122111111111111111111111111", "positions_angstrom": [[5.265, 9.789, 6.554], [7.576, 5.758, 9.592], [1.261, 5.896, 13.872], [4.364, 3.748, 6.959], [8.715, 5.37, 10.688], [1.42, 4.48, 13.085], [2.082, 4.79, 7.61], [4.171, 7.804, 8.568], [0.012, 1.104, 7.281], [3.442, 9.749, 12.307], [4.382, 6.175, 8.287], [0.307, 8.926, 6.29], [2.952, 1.602, 7.764], [8.889, 1.413, 12.807], [9.472, 8.293, 11.729], [7.749, 3.737, 12.44], [6.405, 5.874, 13.045], [5.263, 8.869, 7.932], [9.59, 2.823, 10.825], [9.751, 9.655, 12.525], [6.665, 4.502, 9.08], [3.923, 8.316, 11.719], [1.813, 2.939, 9.485], [0.81, 10.486, 6.393], [10.168, 0.504, 13.294], [8.231, 9.89, 6.527], [1.493, 7.323, 13.118], [6.647, 7.099, 12.02], [2.981, 4.314, 12.674], [1.231, 0.804, 12.757], [0.596, 0.721, 8.78], [6.753, 4.357, 13.519], [0.859, 3.273, 13.98], [3.448, 6.298, 5.919], [4.139, 8.991, 5.628], [8.073, 7.76, 12.382], [2.68, 0.638, 12.003], [7.115, 2.137, 10.657], [2.056, 1.378, 9.098], [2.889, 7.22, 12.274], [9.296, 8.346, 10.116], [10.168, 0.636, 14.933], [6.579, 6.726, 10.444], [5.359, 3.512, 13.613], [9.993, 4.368, 10.63], [3.65, 1.827, 12.524], [1.498, 8.148, 5.499], [10.365, 4.466, 9.086], [8.319, 2.432, 11.716], [6.758, 9.815, 5.868], [2.825, 8.132, 7.709], [6.088, 3.228, 9.985], [8.307, 6.558, 8.379], [2.994, 7.885, 6.102], [3.979, 8.181, 10.112], [2.644, 0.636, 10.381], [4.23, 3.348, 12.456], [8.932, 0.849, 6.918], [0.271, 7.41, 12.048], [9.318, 9.075, 5.601], [3.603, 5.219, 7.179], [0.397, 2.699, 7.171], [4.455, 2.186, 7.566], [5.073, 0.924, 6.729], [5.005, 3.742, 11.08], [0.628, 4.699, 11.687], [5.297, 2.321, 8.965], [10.45, 8.149, 7.708], [1.056, 3.74, 8.28], [5.426, 8.126, 12.316], [9.045, 8.014, 8.538], [8.076, 9.159, 7.96], [1.491, 5.402, 24.405], [3.157, 6.89, 15.681], [8.487, 5.402, 24.401], [4.996, 8.105, 19.021], [2.948, 3.737, 15.724], [3.249, 5.513, 20.246], [1.48, 0.691, 19.162], [6.804, 0.002, 20.241], [8.48, 2.593, 24.461], [1.486, 0.152, 24.411], [-0.262, 1.444, 24.039], [-0.258, 0.19, 22.455], [8.541, 2.784, 19.19], [8.494, 9.281, 22.941], [8.492, 0.153, 24.413], [-0.263, 2.916, 22.653], [3.239, 6.692, 24.037], [4.823, 9.036, 16.661], [6.815, 4.174, 18.857], [4.988, 7.842, 24.464], [6.746, 5.629, 20.304], [4.984, 0.151, 24.397], [1.366, 8.151, 18.95], [6.747, 0.185, 22.455], [1.49, 4.029, 22.934], [-0.308, 2.083, 20.182], [1.512, 4.182, 20.745], [4.856, 0.715, 18.708], [5.014, 2.81, 19.173], [5.016, 9.558, 20.756], [8.484, 4.027, 22.935], [6.725, 5.438, 22.455], [-0.236, 5.531, 20.27], [3.165, 0.116, 20.246], [1.002, 2.424, 17.178], [4.982, 4.032, 22.938], [1.491, 2.594, 24.462], [8.529, 6.703, 20.216], [1.489, 7.844, 24.463], [3.212, 0.597, 15.712], [1.459, 9.436, 20.827], [3.303, 2.108, 20.099], [6.743, 8.162, 22.652], [-0.447, 8.994, 19.011], [4.984, 5.4, 24.416], [6.792, 9.134, 18.814], [3.227, 0.183, 22.45], [-0.284, 4.128, 18.761], [4.99, 9.273, 22.934], [4.982, 2.592, 24.462], [3.458, 6.619, 18.441], [3.24, 8.158, 22.644], [3.209, 9.094, 18.928], [3.234, 1.442, 24.031], [1.442, 2.724, 19.168], [3.236, 2.906, 22.636], [4.985, 4.234, 20.73], [6.738, 6.691, 24.039], [-0.258, 8.162, 22.642], [-0.257, 5.439, 22.45], [6.732, 2.912, 22.642], [-0.263, 0.072, 20.264], [-0.258, 6.696, 24.033], [1.491, 9.28, 22.936], [3.243, 5.435, 22.453], [3.617, 5.332, 16.744], [5.478, 5.558, 16.292], [4.94, 6.786, 20.566], [6.734, 1.446, 24.033], [8.494, 7.842, 24.465], [3.218, 4.119, 18.59], [8.498, 4.23, 20.8], [8.69, 0.501, 16.603], [6.514, 6.759, 18.562], [-0.043, 6.639, 18.409], [1.574, 8.577, 14.112], [6.865, 0.573, 15.936], [6.752, 1.972, 20.01], [6.993, 4.303, 16.769], [7.555, 4.285, 14.876], [6.509, 7.797, 15.617], [5.029, 0.685, 16.701], [-0.141, 5.151, 16.65], [8.436, 8.968, 16.662], [8.484, 7.688, 18.321], [8.479, 9.709, 20.913], [1.547, 6.677, 20.397], [1.812, 2.202, 15.452], [2.725, 8.809, 15.759], [8.299, 5.979, 16.964], [8.669, 0.708, 18.683], [8.386, 2.743, 17.131], [5.376, 2.761, 17.146], [1.345, 8.659, 17.003]]}, "run_times": ["melt and quench of 2 cells with the learned potential PET-MAD, 64 runs (166 atoms): 2,293 to 5,320 s each on 4 vCPUs (AMD EPYC, Intel Xeon).", "r²SCAN relaxation, 128 runs (166 atoms): 128 to 1,080 s each on 16 vCPUs (AMD EPYC, Intel Xeon).", "HSE06 single point, 4 runs (166 atoms): 468 to 737 s each on 16 vCPUs (AMD EPYC, Intel Xeon)."]}